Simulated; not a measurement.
{"defect": "a vacancy of O", "place": "0.0 Å into the amorphous Al₂O₃ from interface 1, amorphous ZrO₂ under amorphous Al₂O₃", "stack": "amorphous ZrO₂ on amorphous Al₂O₃", "series": ["the vacancy at site 88 in a stack of amorphous HfO₂ on amorphous Al₂O₃, and in stacks made from the same glass, by the share of Zr among Hf and Zr"], "model": "The clean cell has 250 atoms and is 11.0 × 11.0 Å in the plane. It repeats 12 Å of amorphous ZrO₂ and 11 Å of amorphous Al₂O₃, with no vacuum. The periodic stack has 12 Å of amorphous ZrO₂ and 11 Å of amorphous Al₂O₃, with two abrupt interfaces and no hydrogen. Both glasses were melted and quenched together, with walls to keep their cations from mixing, on the learned potential NEP89, and then annealed on the learned potential PET-MAD, while a restraint kept the layers from polarising along the normal. This one was chosen from 8 that r²SCAN relaxed, by their energies, gaps, built-in fields and odd coordinations. It was made with Hf, of which Zr then replaced all. r²SCAN aged it by keeping whichever of 294 local disturbances lowered it, and relaxed its atoms and its period at a fixed area. The glass rearranged a little on that replacement, with atoms moving by up to 1.3 Å. It is one model of many possible local structures.", "method": "Plane-wave PAW DFT in our DFT code, with waves that fade out about a cutoff of 510 eV and end at 561, the one k-point (¼, ¼, ¼) and 0.01 eV of Gaussian smearing. The meta-GGA r²SCAN and the screened hybrid HSE06 each relaxed all the atoms, at a fixed lattice. The learned potential PET-MAD, which knows no charge, relaxed 44 starts near this site and proposed 10 forms. Rough neutral single points, and then the relaxed states' orbitals, suggested which charges could be stable with the Fermi level between about -0.2 and 5.4 eV on HSE06's scale below. No charge past ±4 was tried, nor past ±2 in a cell that differs from the clean one only by an O atom or an added H. r²SCAN relaxed the likeliest forms, and some that were built by rule, with the charge +2, +1 or 0. In each charge that it held, it also relaxed any new form among the lowest two that another learned potential found from those forms and 32 or more distortions. That search had two rounds, whose starts and forms are counted together, repeats included. The second had more and other distortions, and handed up to twice as many forms to r²SCAN. HSE06 relaxed the lowest of them and further starts, with the charge +2, +1 or 0. Each charge's lowest state was then solved again, in every functional, with a free spin and a search for lower electronic states. A charge counts only if it stays at the defect. Its periodic images are removed by this study's own solution of Komsa and Pasquarello's model, with a Gaussian charge and a fitted dipole between layers of calculated permittivity, lined up at the far atoms. As a check, HSE06 relaxed each state again in a cell of twice the area, without that search. A layer's band edges are calculated apart, in the same functional on a k-mesh, and lined up by the potential at its inner atoms. They are the bulk material's, and lack a thin layer's confinement, though a monolayer's are those of the lone sheet. A crystal's have r²SCAN's shift from spin–orbit coupling, which nothing else has, and a glass's lie in the tails of its bands. No energy has vibrations or temperature.", "known_errors": "Against 10 measured levels of dangling bonds at Si and SiC under SiO₂, HSE06 was 0.58 eV off on average (28% of the gap). That failed our check, as it did no better between like cases than predicting no change. On Si its +1/0 levels were on average 0.31 eV too low (28%), and its 0/−1 levels 0.13 eV too high (12%). On SiC those of a C adatom over a second-layer C, which may not be the measured centre, were 2.01 eV too high (62%). Against 46 measured levels of main-group defects in bulk crystals, placed in the middle of such stacks' channels, HSE06 gave a value for 43, and was 0.13 eV off on average (7% of the gap). That missed our marks, but beat predicting no change between like cases. Against 24 measured levels of transition metals placed likewise, HSE06 was 0.18 eV off on average (13% of the gap). That passed our check. Against 9 measured levels in insulators, which are less surely assigned, HSE06 gave a value for 7, and was 0.54 eV off on average (8% of the insulator's calculated gap), mostly too low. That missed our marks, but beat predicting no change between like cases. Against 36 measured valence offsets at insulators, HSE06 was 0.73 eV off on average (36% of their size), mostly too low. That missed our marks, but beat predicting no change between like cases. HSE06's isotropic hyperfine couplings were a median of 22% from 9 measured ones. That missed our marks, but beat predicting no change between like cases. A 4×4 k-mesh moved r²SCAN's formation energies of seven defects by up to 0.03 eV (about 1%) in a stack on Si that is 12 Å wide, and a Si vacancy's by 0.18 eV (about 5%) in one of 11 Å. The search for forms had one round unless the method says two, and it can miss a lower one, above all in a glass. After one round, a harder search put some charge over 0.1 eV lower in r²SCAN in 18 of 70 random defects, by 0.55 eV on average (19% of those formation energies) and up to 1.3. After two, a third round did so in 8 of 50 others, by 0.47 eV on average (23% of those formation energies) and up to 1.0. A state with fewer than two unpaired electrons had our DFT code's light search for lower electronic states, and its standard one lowered none of 180 such states. In 139 defects, VASP's r²SCAN levels on the same structures differed by 0.02 eV on average (0.8% of the first layer's HSE06 gap).", "notes": ["In charge +1 the atoms ended in different forms in HSE06 and r²SCAN, so part of their difference is one of structure.", "In HSE06's charge +1 the atoms that have moved or rebonded reach nearly or right across the cell, so that form may need its own periodic images. ", "In HSE06 the far atoms' potential fits the model of charge +1 poorly, so its correction is less sure.", "No vacancy was annealed. An ionic glass can close up around an ionised one, so charge +2 may reach lower forms, which would raise its levels. In two bulk cells of amorphous IGZO, anneals gained 0.5 to 0.9 eV, though much of that may have been the glass's own ageing.", "A level within about 1 eV of an edge of amorphous Al₂O₃ may be that of a carrier which the glass traps by itself, beside the defect.", "In the cell of twice the area, the stack rearranged far from the defect in charge +2, so that gives no check."], "conventions": "Edges, levels and orbitals count from each functional's own valence edge of amorphous ZrO₂, where that layer comes nearest to the defect. A formation energy has the Fermi level there, and exchanges atoms with O₂ molecules. Atoms keep their numbers in the clean stack. The near atoms' places count from the defect's centre, with z across the layers. Each is at its periodic image nearest that, so a bond may cross the cell's edge. An IAO charge is an atom's charge in our DFT code's intrinsic atomic orbitals. A distortion includes any shift of whole layers against each other, which so small a cell can exaggerate.", "the_site_in_the_clean_stack_in_HSE06": {"atoms": [{"atom": "O88", "bonds_angstrom": ["Al 1.764", "Al 2.004", "Zr 2.076"], "bond_angles_degrees": [89.3, 133.2, 137.5], "iao_charge": -0.86}], "distances_between_its_neighbours_angstrom": [2.65, 3.58, 3.74]}, "band_edges_eV": {"HSE06": {"amorphous ZrO₂": {"valence": 0.0, "conduction": 5.06}, "amorphous Al₂O₃": {"valence": -0.05, "conduction": 5.39}}, "HISS": {"amorphous ZrO₂": {"valence": 0.0, "conduction": 5.85}, "amorphous Al₂O₃": {"valence": -0.12, "conduction": 6.39}}, "TASK": {"amorphous ZrO₂": {"valence": 0.0, "conduction": 4.67}, "amorphous Al₂O₃": {"valence": 0.02, "conduction": 6.14}}, "r²SCAN": {"amorphous ZrO₂": {"valence": 0.0, "conduction": 3.99}, "amorphous Al₂O₃": {"valence": 0.04, "conduction": 4.41}}}, "lowest held charges as the Fermi level rises through the gap of amorphous ZrO₂": {"HSE06": ["+2", "+1", "0"], "HISS": ["+2", "+1", "0"], "TASK": ["+2", "0"], "r²SCAN": ["+2", "+1", "0"]}, "charge_transition_levels": [{"charges": "+2/+1", "eV": {"HSE06": 4.62, "HISS": 5.19, "TASK": 5.01, "r²SCAN": 3.92}, "against amorphous ZrO₂": {"in the gap": ["HSE06", "HISS", "r²SCAN"], "over the conduction edge": ["TASK"]}, "in_HSE06": {"both_charges_can_be_the_lowest": true, "mass_weighted_distortion_angstrom_root_u": 9.3, "note": "The two charges differ in their bonds, so the distortion and any relaxation energy include that rebonding, which may have a barrier.", "from the edges of amorphous ZrO₂, eV": {"over_valence": 4.62, "under_conduction": 0.45}, "from the edges of amorphous Al₂O₃, eV": {"over_valence": 4.67, "under_conduction": 0.77}, "at the fixed atoms of charge +1": {"vertical_level_eV": 3.27, "relaxation_energy_eV": 1.35}}}, {"charges": "+1/0", "eV": {"HSE06": 4.9, "HISS": 5.63, "TASK": 3.6, "r²SCAN": 3.98}, "against amorphous ZrO₂": {"in the gap": ["HSE06", "HISS", "TASK", "r²SCAN"]}, "in_HSE06": {"both_charges_can_be_the_lowest": true, "mass_weighted_distortion_angstrom_root_u": 21.1, "note": "The two charges differ in their bonds, so the distortion and any relaxation energy include that rebonding, which may have a barrier.", "from the edges of amorphous ZrO₂, eV": {"over_valence": 4.9, "under_conduction": 0.17}, "from the edges of amorphous Al₂O₃, eV": {"over_valence": 4.95, "under_conduction": 0.49}, "at the fixed atoms of charge 0": {"vertical_level_eV": 2.37, "relaxation_energy_eV": 2.52}}}], "U = E(q+1) + E(q−1) − 2E(q), in eV, by q": {"+1": {"HSE06": 0.28, "HISS": 0.44, "TASK": -1.41, "r²SCAN": 0.07}}, "charge_states": [{"charge": "+2", "formation_energy_eV": {"HSE06": -3.29, "HISS": -4.17, "r²SCAN": -1.38}, "in_HSE06": {"net_spin_moment_mu_B": 0, "atoms": [{"atom": "Al131", "bonds_angstrom": {"O247": 1.772, "O82": 1.804, "O228": 1.886, "O116": 1.902, "O221": 1.958}, "iao_charge": 1.26, "iao_charge_in_the_clean_stack": 1.28}, {"atom": "Al124", "bonds_angstrom": {"O220": 1.742, "O228": 1.75, "O176": 1.804, "O232": 1.832}, "bond_angles_degrees": [99.2, 101.1, 104.4, 106.2, 107.6, 135.1], "iao_charge": 1.35, "iao_charge_in_the_clean_stack": 1.31}, {"atom": "Zr13", "bonds_angstrom": {"O216": 2.018, "O118": 2.023, "O83": 2.046, "O74": 2.12, "O66": 2.201, "O44": 2.203}, "iao_charge": 1.62, "iao_charge_in_the_clean_stack": 1.67}, {"atom": "Zr36", "bonds_angstrom": {"O47": 2.036, "O51": 2.065, "O184": 2.098, "O89": 2.099, "O175": 2.105, "O75": 2.252}, "iao_charge": 1.61, "iao_charge_in_the_clean_stack": 1.62}, {"atom": "O237", "bonds_angstrom": {"Zr29": 2.064, "Zr14": 2.184, "Zr9": 2.304}, "bond_angles_degrees": [102.2, 104.7, 137.0], "iao_charge": -0.85, "iao_charge_in_the_clean_stack": -0.89}, {"atom": "Zr40", "bonds_angstrom": {"O90": 1.945, "O104": 2.036, "O179": 2.154, "O89": 2.206, "O47": 2.248, "O226": 2.364, "O111": 2.805}, "iao_charge": 1.63, "iao_charge_in_the_clean_stack": 1.64}, {"atom": "O50", "bonds_angstrom": {"Zr15": 2.068, "Zr17": 2.074, "Zr2": 2.152}, "bond_angles_degrees": [94.6, 103.4, 149.0], "iao_charge": -0.77, "iao_charge_in_the_clean_stack": -0.82}, {"atom": "O86", "bonds_angstrom": {"Zr25": 2.115, "Zr38": 2.15, "Zr3": 2.268, "Zr37": 2.561}, "bond_angles_degrees": [89.7, 93.6, 94.8, 95.6, 111.6, 152.2], "iao_charge": -0.81, "iao_charge_in_the_clean_stack": -0.86}], "distances_across_the_defect_angstrom": {"Al131–Al124": 3.45, "Al124–Zr13": 4.36, "Al131–Zr13": 5.41}, "new_bonds_angstrom": {"Zr9–O237": 2.3, "O115–Al126": 2.1, "O116–Al131": 1.9, "Al131–O221": 1.96}, "broken_bonds_angstrom": {"Zr36–O237": 3.17, "Zr40–O50": 3.24, "O86–Al161": 2.74, "O96–Al146": 2.7, "O116–Al123": 2.45}, "largest_move_of_a_host_atom_angstrom": {"within 5 Å": 1.43, "beyond": 0.6}, "included_correction_for_periodic_images_eV": 0.19, "near_atoms_angstrom": {"O232": [0.77, 1.49, 1.28], "Al124": [0.05, 0.06, 2.18], "O74": [1.94, -1.45, 0.0], "O228": [-1.67, 0.03, 1.84], "Zr13": [1.67, -0.42, -1.83], "O118": [0.47, 1.02, -2.59], "O220": [0.4, -1.64, 2.28], "O82": [-2.71, -0.33, -0.8], "Al134": [-0.73, 2.79, 0.91], "Al158": [2.49, 1.71, 0.62], "O66": [2.44, 1.52, -1.13], "Al131": [-2.99, 0.68, 0.67], "O244": [-1.79, -2.45, 0.84], "O83": [0.78, -2.24, -2.08], "O247": [-2.3, 2.25, 0.21], "O238": [0.12, 3.26, -0.62], "Al132": [-0.15, -3.15, 1.39], "O176": [0.16, 0.7, 3.86], "Zr29": [1.22, 3.03, -2.23], "O44": [3.83, -0.79, -1.55], "O216": [2.04, -0.83, -3.77], "O116": [-3.7, 1.14, 2.37], "Zr14": [0.26, 0.98, -4.64], "O221": [-4.78, 1.27, 0.12], "Zr2": [-3.81, 3.0, -1.03], "O226": [-4.09, 1.7, -2.69], "O237": [0.7, 3.08, -4.23], "Zr15": [5.09, 0.84, -1.76], "O179": [4.49, 1.06, -3.67], "O50": [5.09, 2.89, -1.5], "O51": [2.11, 1.01, -5.64], "Zr17": [4.3, 4.56, -0.56], "Zr9": [-0.36, 5.11, -4.5], "O90": [-3.88, 1.54, -5.71], "O47": [3.87, 3.6, -4.82], "Zr40": [-5.2, 2.47, -4.63], "O104": [-4.48, 4.32, -4.17], "Zr36": [2.96, 2.72, -6.41], "O89": [4.57, 1.41, -6.12], "O75": [1.22, 2.53, -7.84], "O175": [2.75, 4.59, -7.35], "O111": [-4.74, 3.94, -6.98], "O184": [3.99, 2.63, -8.24], "Zr3": [2.39, 3.75, -9.24], "Zr37": [-5.24, 3.43, -8.85], "O86": [4.02, 3.2, -10.71], "Zr25": [2.73, 2.06, 11.63], "Zr38": [3.85, 5.01, 11.7]}}, "higher_forms_without_the_electronic_search": {"r²SCAN": [{"eV_higher": 0.25, "net_spin_moment_mu_B": 0, "new_bonds_angstrom": {"Zr9–O237": 2.27, "Zr15–O245": 2.52, "O74–Al124": 2.05, "O107–Al148": 2.28, "O115–Al168": 2.06, "O116–Al131": 1.87, "Al123–O245": 1.97, "Al131–O221": 1.96}, "broken_bonds_angstrom": {"Zr4–O114": 2.89, "Zr36–O237": 3.11, "Zr39–O74": 3.3, "Zr40–O50": 3.16, "O116–Al123": 2.69, "Al159–O245": 2.6}}, {"eV_higher": 0.43, "net_spin_moment_mu_B": 0, "new_bonds_angstrom": {"Zr9–O237": 2.29, "O115–Al126": 2.16, "O116–Al131": 1.85, "Al131–O221": 2.11, "Al134–O228": 1.94, "Al140–O205": 1.81}, "broken_bonds_angstrom": {"Zr7–O52": 3.0, "Zr36–O237": 3.18, "Zr40–O50": 3.1, "O86–Al161": 2.66, "O116–Al123": 2.76, "Al140–O228": 3.72, "Al169–O205": 3.32}}]}}, {"charge": "+1", "formation_energy_eV": {"HSE06": 1.33, "HISS": 1.02, "r²SCAN": 2.54}, "in_HSE06": {"net_spin_moment_mu_B": 1, "atoms": [{"atom": "Al131", "bonds_angstrom": {"O247": 1.775, "O82": 1.789, "O228": 1.893, "O116": 1.902, "O221": 1.933}, "iao_charge": 1.26, "iao_charge_in_the_clean_stack": 1.28}, {"atom": "Al124", "bonds_angstrom": {"O220": 1.739, "O228": 1.74, "O176": 1.809, "O232": 1.83}, "bond_angles_degrees": [97.9, 100.5, 104.3, 106.1, 108.6, 135.9], "iao_charge": 1.36, "iao_charge_in_the_clean_stack": 1.31}, {"atom": "Zr13", "bonds_angstrom": {"O118": 2.036, "O216": 2.084, "O83": 2.14, "O66": 2.14, "O74": 2.193, "O44": 2.263}, "iao_charge": 1.38, "iao_charge_in_the_clean_stack": 1.67}, {"atom": "Zr3", "bonds_angstrom": {"O219": 2.053, "O46": 2.07, "O175": 2.099, "O184": 2.153, "O86": 2.233, "O75": 2.245, "O207": 2.332}, "iao_charge": 1.59, "iao_charge_in_the_clean_stack": 1.58}, {"atom": "O199", "bonds_angstrom": {"Zr35": 2.033, "Zr25": 2.203, "Zr20": 2.224}, "bond_angles_degrees": [100.9, 106.5, 145.0], "iao_charge": -0.81, "iao_charge_in_the_clean_stack": -0.86}, {"atom": "Zr4", "bonds_angstrom": {"O77": 2.02, "O41": 2.086, "O250": 2.088, "O53": 2.096, "O54": 2.169, "O246": 2.255}, "iao_charge": 1.62, "iao_charge_in_the_clean_stack": 1.61}, {"atom": "O114", "bonds_angstrom": {"Zr21": 2.113, "Zr1": 2.122, "Zr7": 2.29}, "bond_angles_degrees": [95.8, 96.2, 110.4], "iao_charge": -0.84, "iao_charge_in_the_clean_stack": -0.87}, {"atom": "Zr15", "bonds_angstrom": {"O179": 2.02, "O50": 2.052, "O44": 2.083, "O103": 2.087, "O226": 2.143, "O221": 2.308}, "iao_charge": 1.57, "iao_charge_in_the_clean_stack": 1.63}], "distances_across_the_defect_angstrom": {"Al131–Al124": 3.44, "Al124–Zr13": 4.51, "Al131–Zr13": 5.6}, "new_bonds_angstrom": {"Zr2–O100": 2.77, "Zr9–O237": 2.25, "Zr40–O111": 2.27, "O60–Al151": 2.26, "O115–Al126": 2.08, "O116–Al131": 1.9, "Al123–O245": 2.14, "Al131–O221": 1.93}, "broken_bonds_angstrom": {"Zr3–O199": 2.88, "Zr4–O114": 2.99, "Zr15–O66": 3.06, "Zr28–O184": 3.07, "Zr36–O237": 3.17, "Zr38–O46": 3.06, "Zr40–O50": 3.71, "Zr40–O226": 3.06, "O86–Al161": 2.8, "O96–Al146": 2.8, "O116–Al123": 2.53, "Al144–O202": 2.55}, "largest_move_of_a_host_atom_angstrom": {"within 5 Å": 1.45, "beyond": 0.62}, "hirshfeld_spins": {"Zr13": 0.38, "Zr31": 0.16, "Zr15": 0.11}, "hyperfine_couplings_MHz": [{"atom": "Zr13", "isotope": "Zr-91", "isotropic": -44.8, "principal_values": [-60.1, -41.9, -32.4]}, {"atom": "O44", "isotope": "O-17", "isotropic": -18.8, "principal_values": [-28.4, -14.1, -14.0]}, {"atom": "O179", "isotope": "O-17", "isotropic": -12.8, "principal_values": [-23.8, -7.5, -7.2]}, {"atom": "Zr31", "isotope": "Zr-91", "isotropic": 9.2, "principal_values": [-1.6, 10.5, 18.8]}], "localised_orbitals": [{"eV": 3.59, "spin": "up", "filling": 1.0, "share_on_the_near_atoms": 0.45, "largest_shares": {"Zr13": 0.32, "Zr31": 0.11, "O179": 0.08, "O216": 0.08}}], "included_correction_for_periodic_images_eV": 0.03, "near_atoms_angstrom": {"O232": [0.74, 1.5, 1.33], "Al124": [0.04, 0.04, 2.19], "O74": [2.01, -1.4, -0.03], "O228": [-1.67, -0.02, 1.88], "Zr13": [1.84, -0.31, -1.93], "O82": [-2.64, -0.36, -0.74], "O220": [0.4, -1.66, 2.28], "O118": [0.51, 1.04, -2.65], "Al134": [-0.72, 2.77, 0.91], "O66": [2.36, 1.58, -1.06], "Al158": [2.45, 1.71, 0.66], "Al131": [-3.0, 0.63, 0.7], "O83": [0.88, -2.21, -2.08], "O244": [-1.82, -2.49, 0.88], "O247": [-2.31, 2.22, 0.31], "O238": [0.08, 3.23, -0.65], "Al132": [-0.16, -3.17, 1.4], "O41": [-1.87, -1.89, -2.7], "O176": [0.16, 0.67, 3.88], "O44": [4.01, -0.8, -1.5], "O216": [1.96, -0.86, -3.94], "O116": [-3.7, 1.08, 2.41], "O226": [-3.88, 1.68, -2.4], "O221": [-4.78, 1.18, 0.16], "O103": [-4.69, -0.82, -2.47], "Zr15": [5.21, 0.85, -1.89], "O250": [-0.46, -3.64, -4.43], "O77": [-3.1, -1.12, -4.8], "Zr4": [-2.44, -2.98, -4.38], "O50": [5.08, 2.83, -1.37], "O53": [-4.01, -3.35, -3.04], "O179": [4.88, 1.15, -3.86], "O54": [-2.35, -5.14, -4.15], "Zr21": [0.13, -1.96, -7.16], "O246": [-4.01, -3.9, -5.71], "O114": [-1.66, -3.09, -7.26], "O75": [1.23, 2.57, -7.89], "Zr20": [0.11, 0.91, -8.79], "O175": [2.68, 4.66, -7.38], "Zr1": [-3.04, -2.16, -8.58], "O184": [3.98, 2.83, -8.33], "Zr7": [-0.87, -4.62, -8.77], "O207": [0.15, 4.57, -9.06], "O199": [1.91, 1.15, -10.08], "Zr35": [2.73, -0.7, -9.95], "Zr3": [2.37, 3.89, -9.3], "O46": [1.37, 3.48, -11.07], "O219": [3.25, -5.39, -10.01], "O86": [3.91, 3.27, -10.79], "Zr25": [2.69, 2.05, 11.63]}}, "higher_forms_without_the_electronic_search": {"r²SCAN": [{"eV_higher": 0.92, "net_spin_moment_mu_B": 1}]}}, {"charge": "0", "formation_energy_eV": {"HSE06": 6.23, "HISS": 6.65, "r²SCAN": 6.52}, "in_HSE06": {"net_spin_moment_mu_B": 0, "atoms": [{"atom": "Al131", "bonds_angstrom": {"O82": 1.76, "O247": 1.845, "O228": 1.861, "Zr13": 3.231}, "bond_angles_degrees": [90.6, 100.0, 103.2, 120.0, 120.5, 121.2], "iao_charge": 0.7, "iao_charge_in_the_clean_stack": 1.28}, {"atom": "Al124", "bonds_angstrom": {"O220": 1.76, "O228": 1.762, "O176": 1.831, "O232": 1.876}, "bond_angles_degrees": [92.3, 99.9, 99.9, 103.2, 106.3, 147.2], "iao_charge": 1.26, "iao_charge_in_the_clean_stack": 1.31}, {"atom": "Zr13", "bonds_angstrom": {"O83": 2.056, "O118": 2.103, "O74": 2.145, "O216": 2.208, "O66": 2.259, "O44": 2.341, "Al131": 3.231}, "iao_charge": 1.48, "iao_charge_in_the_clean_stack": 1.67}], "distances_across_the_defect_angstrom": {"Al131–Al124": 2.75, "Al131–Zr13": 3.23, "Al124–Zr13": 3.98}, "new_bonds_angstrom": {"Zr13–Al131": 3.23}, "largest_move_of_a_host_atom_angstrom": {"within 5 Å": 0.37, "beyond": 0.14}, "localised_orbitals": [{"eV": 2.84, "spin": "both", "filling": 1.0, "share_on_the_near_atoms": 0.91, "largest_shares": {"Al131": 0.38, "Zr13": 0.21}}], "included_correction_for_periodic_images_eV": 0.0, "near_atoms_angstrom": {"Al131": [-1.4, 0.3, -0.06], "Zr13": [1.34, -0.41, -1.61], "Al124": [0.2, 0.1, 2.17], "O228": [-1.52, 0.18, 1.79], "O232": [0.86, 1.72, 1.49], "O74": [1.87, -1.64, 0.06], "O220": [0.4, -1.64, 2.3], "O247": [-2.01, 2.04, -0.01], "O82": [-2.64, -0.43, -1.08], "O118": [0.37, 1.14, -2.65], "O66": [2.33, 1.55, -1.05], "Al134": [-0.7, 2.84, 0.96], "O244": [-1.78, -2.39, 0.77], "Al158": [2.53, 1.77, 0.7], "O83": [0.71, -2.31, -2.05], "Al132": [-0.14, -3.12, 1.34], "O238": [0.24, 3.4, -0.52], "O176": [0.17, 0.75, 3.88], "O44": [3.65, -0.75, -1.51], "O216": [1.76, -0.75, -3.75]}}, "change of HSE06's formation energy in a cell of twice the area, eV": -0.02}], "to_add_to_HSE06's_formation_energies_eV": {"with O from amorphous Al₂O₃ that is in equilibrium with the element Al": -5.0}, "agreement_of_the_functionals": {"formation_energies_of_one_sign": "3 of 3"}, "run_times": ["r²SCAN relaxation in our DFT code, 13 runs (249 to 250 atoms): 46 to 1,008 s each on 16 vCPUs (AMD EPYC, Intel Xeon).", "search of the defect's forms with the learned potential PET-MAD, 2 runs (249 atoms): 220 to 296 s each on 16 vCPUs (Intel Xeon).", "r²SCAN single point with a search for lower states in our DFT code, 5 runs (249 to 250 atoms): 138 to 1,407 s each on 16 vCPUs (AMD EPYC, Intel Xeon).", "r²SCAN rough single points on the proposed forms in our DFT code, 2 runs (249 atoms): 63 to 145 s each on 16 vCPUs (AMD EPYC 9755, Intel Xeon).", "relaxations with a learned potential, and not DFT, 6 runs (249 atoms): 5 to 14 s each on one shared H100.", "HSE06 relaxation in our DFT code (250 atoms): 357 s on 16 vCPUs (AMD EPYC).", "HSE06 single point with a search for lower states in our DFT code, 3 runs (249 to 250 atoms): 613 to 1,846 s each on 32 vCPUs (AMD EPYC, Intel Xeon).", "HSE06 relaxation in our DFT code, 7 runs (249 to 500 atoms): 18 to 149 s each on one H100.", "HSE06 single point with a search for lower states in our DFT code, 3 runs (249 atoms): 39 to 57 s each on one H100.", "HISS single point with a search for lower states in our DFT code, 4 runs (249 to 250 atoms): 638 to 1,215 s each on 32 vCPUs (AMD EPYC, Intel Xeon).", "TASK single point with a search for lower states in our DFT code, 4 runs (249 to 250 atoms): 159 to 649 s each on 16 vCPUs (AMD EPYC, Intel Xeon)."]}